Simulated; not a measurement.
{"formula": "C15H11I2MnN3", "space_group": "C2/c", "property": "magnetic ground state among collinear orders", "method": {"name": "r²SCAN+rVV10", "program": "dft", "known_error": "On insulators without a U in our tests, it told rightly whether a magnet has a net moment or is an antiferromagnet in 124 of 135, missed measured ordered moments by 0.4 μB on average, and gave an order to 9 of 22 that really have none. Its competing phases and elements may have used any of our builds. Put on one zero, their energies agreed within 0.13 meV per atom in nine of ten, but about one magnetic run in fifty ended in another state."}, "notes": ["The moments are spins alone, and a site's is that within a sphere whose radius is about 0.4 of its atom's shortest bond.", "The values with spin–orbit coupling rest on a further run, with no atom moved and the spins started along c. All the others leave it out.", "Without a U, the gap in r²SCAN+rVV10 of a compound with moments on an open d shell can be several times too narrow."], "caution": "Some of these results are doubtful; see the notes after them.", "structure": {"cell": {"a": 17.083, "b": 9.733, "c": 11.745, "beta": 127.15}, "sites": [["Mn", "4e", 0, 0.2388, 0.25], ["C", "4e", 0, 0.7329, 0.25], ["C", "8f", 0.0492, 0.0526, 0.712], ["C", "8f", 0.0502, 0.1958, 0.7098], ["C", "8f", 0.1001, 0.0362, 0.1736], ["C", "8f", 0.1338, 0.2604, 0.1506], ["C", "8f", 0.1542, 0.0145, 0.6298], ["C", "8f", 0.1892, 0.2176, 0.1066], ["C", "8f", 0.1994, 0.0778, 0.0961], ["N", "4e", 0, 0.0152, 0.25], ["N", "8f", 0.0903, 0.1723, 0.1831], ["H", "4e", 0, 0.6216, 0.25], ["H", "8f", 0.088, 0.2511, 0.676], ["H", "8f", 0.1225, 0.3687, 0.1583], ["H", "8f", 0.1605, 0.124, 0.6203], ["H", "8f", 0.2221, 0.2939, 0.0802], ["H", "8f", 0.2422, 0.0391, 0.0627], ["I", "8f", 0.1293, 0.3938, 0.4808]], "relaxed_in": "r²SCAN+rVV10", "starting_structure": "a measured one from the Crystallography Open Database"}, "values": {"magnetic_order": "antiferromagnetic", "kind_of_order_is_decided_in_this_method": false, "net_moment_μB_per_formula_unit": 0.0, "site_moments_μB": {"Mn": [4.08, -4.08]}, "with_spin_orbit": {"sizes_of_spin_moments_μB": {"Mn": 4.08}}, "without_it_on_the_same_k_points": {"sizes_of_spin_moments_μB": {"Mn": 4.08}}, "list_of_orders": [{"order": "spins opposed in half of the Mn–Mn pairs at 6.85 Å and none at 7.49 Å", "energy_meV_per_magnetic_atom": -0.3}, {"order": "spins opposed in none of the Mn–Mn pairs at 6.85 Å and all at 7.49 Å", "energy_meV_per_magnetic_atom": -0.2}, {"order": "spins opposed in none of the Mn–Mn pairs at 6.85 Å and half at 7.49 Å", "energy_meV_per_magnetic_atom": -0.2}, {"order": "spins opposed in all of the Mn–Mn pairs at 6.85 Å and half at 7.49 Å", "energy_meV_per_magnetic_atom": -0.2}, {"order": "the ground state's order (spins opposed in all of the Mn–Mn pairs at 6.85 Å and all at 7.49 Å)", "energy_meV_per_magnetic_atom": -0.2}, {"order": "parallel spins", "energy_meV_per_magnetic_atom": 0}]}, "ground_state": {"method": "r²SCAN+rVV10", "program": "dft", "energy_above_hull_meV_per_atom": 183}, "notes_on_the_results": {"notes": ["By their coarse meshes of k-points, the list's energies can be several meV off.", "The lowest orders that were compared lie within 1 meV per magnetic atom of each other, so in this method the crystal would order only below about 10 K, if at all, unless other pairs of spins couple more strongly.", "Its volume ends 6% smaller than in the measured structure from which it began. The calculation leaves out thermal and zero-point expansion.", "The magnetic order is undecided, since the lowest states are too close to rank with confidence. One of them has a net moment of 5.0 μB per formula unit, and the values are for another. Spins are opposed in all of the Mn–Mn pairs at 6.85 Å and in all at 7.49 Å. The spins form alternating (001) layers, 4.7 Å apart. With its spins parallel, the net moment is 5.00 μB per formula unit, which counts the spin outside the spheres too.", "This is the lowest state found from nine collinear starts. The list's distances and energies, per Mn, are from rougher runs with fewer k-points, on the structure relaxed from parallel spins. With the full k-points, and relaxed only where that promised a gain, this state lies 0.2 meV per Mn below parallel spins. Relaxing this order promised next to no gain, so its structure is the one to which the parallel start relaxed. The order that is lowest in the list has no final run to set against this one, so the pattern of the opposed spins is in doubt. The gap depends on the order: in r²SCAN+rVV10 and on the same k-points, another state, with a net moment of 5.0 μB per formula unit, has a gap that is 0.11 eV narrower. The list leaves out further states, from −0.2 up."]}}